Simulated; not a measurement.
{"formula": "Pd3Au2Sn8", "space_group": "Cmmm", "property": "relaxed structure and formation energy", "method": {"name": "r²SCAN", "program": "dft", "known_error": "On alloys and other crystals with few anions or none in our tests, it missed measured formation enthalpies by 0.05 eV per atom and volumes by 1.5% on average. Its competing phases and elements may have used any of our builds. Put on one zero, their energies agreed within 0.13 meV per atom in nine of ten, but about one magnetic run in fifty ended in another state."}, "notes": ["A learned potential took the relaxation's first steps, and DFT finished it. No distortion of lower symmetry was looked for, except any that an order of spins or orbitals brings, so the crystal may be unstable against one.", "The values with spin–orbit coupling rest on a further run, with no atom moved. All the others leave it out.", "The hull is built from a list of measured and predicted phases of these elements, in the same method. Most of those were relaxed by a learned potential and then loosely by DFT, which in a few left the potential's cell as it was.", "In our tests the cohesive energies of 22 transition metals missed by 0.4 eV per atom on average, and a compound carries its elements' errors in proportion.", "The states at the Fermi level are averaged over about 0.1 eV.", "A label such as Pd1 counts that element's sites, in the structure's order.", "The formation energy is relative to fcc Pd (ferromagnetic in r²SCAN, unlike the real metal; the moments lower that metal by about 10 meV per Pd atom), fcc Au and grey Sn.", "Our list of phases has no other structure of this formula, so none was compared.", "r²SCAN puts grey tin, the reference for Sn, about 0.1 eV per atom too far below white tin, the metal (against the real difference in Mehl et al., arXiv:2010.07168). So a metal's formation energy can be about 0.1 eV too high for each Sn atom, as our fit to measured intermetallics also finds, with a wide scatter. That changes its energy above the hull only where elemental Sn is a competing phase."], "values": {"formation_energy_eV_per_atom": -0.149, "energy_above_hull_meV_per_atom": 132, "cohesive_energy_eV_per_atom": 3.63, "band_gap_eV": 0.0, "states_at_fermi_level_per_eV_per_atom": 0.45, "unenhanced_sommerfeld_coefficient_mJ_per_K2_per_mol_of_atoms": 1.06, "density_g_per_cm3": 9.3, "volume_Å3_per_atom": 22.84, "magnetic_order": "none", "formation_energy_with_spin_orbit_eV_per_atom": -0.146, "band_gap_with_spin_orbit_eV": 0.0, "states_at_fermi_level_with_spin_orbit_per_eV_per_atom": 0.45, "dimensions_of_bonding": 3, "is_polar": false, "nearest_neighbours_Å": {"Pd–Sn": 2.84, "Au–Sn": 2.88}, "neighbours": {"Pd1": "8 Sn (4 at 2.87 and 4 at 2.89 Å) and 4 Pd at 3.28 Å", "Pd2": "8 Sn (2 at 2.84, 4 at 2.85 and 2 at 2.90 Å) and 2 Pd at 3.28 Å", "Au": "8 Sn at 2.88 to 2.97 Å [cube]", "Sn1": "4 Pd (2 at 2.87 and 2 at 2.90 Å), 2 Au at 2.92 Å and 6 Sn (4 at 3.28, 1 at 3.44 and 1 at 3.58 Å)", "Sn2": "2 Pd at 2.84 Å, 2 Au at 2.90 Å and 6 Sn (1 at 3.17, 4 at 3.29 and 1 at 3.58 Å)", "Sn3": "3 Pd (2 at 2.85 and 1 at 2.89 Å), 2 Au at 2.88 and 2.97 Å and 6 Sn at 3.28 to 3.50 Å"}, "shortest_distances_of_other_pairs_Å": {"Pd–Au": 3.53}, "lowest_mixture_of_other_formulas": [{"formula": "Pd2AuSn4", "space_group": "R-3m", "share_of_atoms": 0.718, "formation_energy_eV_per_atom": -0.334, "structure_is_by_analogy": true}, {"formula": "PdAu2Sn4", "space_group": "C2/m", "share_of_atoms": 0.179, "formation_energy_eV_per_atom": -0.231, "structure_is_from": "Alexandria"}, {"formula": "Sn", "share_of_atoms": 0.103}], "energy_above_that_mixture_meV_per_atom": 132}, "structure": {"cell": {"a": 9.39, "b": 13.767, "c": 4.593}, "sites": [["Pd", "2a", 0, 0, 0], ["Pd", "4h", 0.2489, 0, 0.5], ["Au", "4i", 0, 0.2562, 0], ["Sn", "4j", 0, 0.1249, 0.5], ["Sn", "4j", 0, 0.3849, 0.5], ["Sn", "8p", 0.249, 0.123, 0]], "relaxed_in": "r²SCAN", "before_relaxation": {"source": "a calculated one from the Alexandria database", "space_group": "P2/m", "cell": {"a": 8.274, "b": 4.624, "c": 8.472, "beta": 109.31}, "sites": [["Pd", "1a", 0, 0, 0], ["Pd", "2n", 0.2524, 0.5, 0.2503], ["Au", "2m", 0.2533, 0, 0.7401], ["Sn", "2m", 0.1257, 0, 0.3718], ["Sn", "2m", 0.3743, 0, 0.1229], ["Sn", "2n", 0.1253, 0.5, 0.8801], ["Sn", "2n", 0.3819, 0.5, 0.6108]]}}, "notes_on_the_results": {"notes": ["The crystal's relaxation began in space group P2/m with 13 atoms in the primitive cell, and ended within 0.03 Å of the higher symmetry of space group Cmmm.", "No lower state came from starting with parallel or opposed spins."]}, "run_times": {"relaxation_and_ground_state": ["The learned potential PET-MAD, first guess at the structure, which DFT may not use (13 atoms): 13 s on 4 vCPUs (Intel Xeon).", "r²SCAN single point, 4 runs (13 atoms): from 28 s to 36 s (both of those: 120 k-points, light settings) on 4 vCPUs (Intel Xeon), summing to 2.1 min.", "r²SCAN single point, 9 runs (spin-polarised, light settings): from 14 s (13 atoms, 120 k-points) to 54 s (26 atoms, 60 k-points) on 16 vCPUs (Intel Xeon), summing to 4.5 min.", "r²SCAN relaxation, 2 runs (13 atoms): 49 s (288 k-points, 7 steps) and 53 s (120 k-points, 12 steps) on 16 vCPUs (Intel Xeon).", "r²SCAN single point with band energies (13 atoms, 144 k-points, bands at 236 k-points): 25 s on 16 vCPUs (Intel Xeon).", "r²SCAN single point with density of states (13 atoms, 72 k-points, 576-point k-mesh for the density of states): 25 s on 16 vCPUs (Intel Xeon).", "r²SCAN+SOC single point with density of states (13 atoms, 72 k-points, 576-point k-mesh for the density of states): 87 s on 16 vCPUs (Intel Xeon).", "Together these used 2.4 vCPU-hours."]}}